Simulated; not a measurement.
{"formula": "SrZnSbI", "space_group": "R-3m", "property": "refractive index and optical absorption", "method": {"name": "r²SCAN with spin–orbit coupling, by independent particles, with the shift that would give HSE06's gap without the coupling, and without excitons, local fields or phonons", "program": "dft"}, "notes": ["Optical spectrum by independent particles, in the DFT code with r²SCAN and spin–orbit coupling, on the structure that r²SCAN+rVV10 relaxed, without excitons, local fields or phonons. Each transition is smeared by 0.1 eV, which limits how well an onset is placed.", "The remaining notes are on the crystal's structure and ground state.", "With spin–orbit coupling a gap in r²SCAN+rVV10 is usually too narrow, so it needn't be nearer the real one than the gap without."], "caution": "Some of these results are doubtful; see the notes after them.", "structure": {"cell": {"a": 4.534, "c": 44.695}, "sites": [["Sr", "6c", 0, 0, 0.0857], ["Zn", "6c", 0, 0, 0.3104], ["Sb", "6c", 0, 0, 0.3725], ["I", "6c", 0, 0, 0.2049]], "relaxed_in": "r²SCAN+rVV10", "starting_structure": "a calculated one from the Alexandria database"}, "values": {"refractive_index_at_589_nm": null, "onset_of_direct_absorption_at_1_per_μm_eV": null}, "ground_state": {"method": "r²SCAN+rVV10", "program": "dft", "energy_above_hull_meV_per_atom": 17, "magnetic_order": "none"}, "notes_on_the_results": {"notes": ["Since the unshifted direct gap with the coupling is so narrow, none of the figures in these notes is given as a value.", "Every transition is moved up by 0.38 eV, which without the coupling would make the least direct gap 0.61 eV, as in HSE06. The coupling narrows r²SCAN's least direct gap by 0.20 eV, to 0.03 eV, which the shift makes 0.41 eV. It narrows r²SCAN's band gap by 0.20 eV, and the same change turns the 0.61 eV in HSE06 into 0.41 eV.", "Averaged over polarisations, absorption reaches 1 per μm (10⁴ cm⁻¹) at 1.15 eV, which is 0.73 eV above the band gap of 0.41 eV, and 10 per μm at 2.56 eV. At 589 nm (2.10 eV) it is 7.3 per μm. Direct absorption that is under 1 per μm, but can still matter in a thick piece, begins at the least direct gap of 0.41 eV. The value at 589 nm is rough: near that height above the edge, a sum on this k-mesh without the coupling is up to 50% off the converged absorption. The absorption that is given below without the coupling is the converged one.", "Some polarisation reaches 1 per μm at 1.13 eV, and at 2.62 eV all of them do, a spread of 1.49 eV. By axis, it is first reached at 1.13 eV across c and 2.62 eV along c. In between, the strongest absorption falls back to 1.1 per μm, at 1.39 eV.", "Up to 7 eV, the mean ε₂, smoothed by 0.1 eV, has peaks of 1.9 at 1.6 eV and 15 at 3.6 eV.", "With the ions held, the mean permittivity is 7.80 in the static limit, for a long-wave index of 2.79 and a birefringence of 0.273. At 589 nm the mean refractive index is 3.00 (3.06 across c and 2.89 along c), with a birefringence of 0.170. That photon's energy lies above the direct gap, so the index there is the real part of a complex one, and can change fast with the wavelength. The mean index rises by 0.2285 from 656 to 486 nm, for an Abbe number of 8.7, which doesn't count, since the crystal absorbs at or near those wavelengths.", "Sunlight (AM1.5G) offers 66.9 mA/cm² above the band gap of 0.41 eV, of which a film 500 nm thick on a mirror, with no reflection at its front, absorbs 41.3. With only the radiative loss of a perfect absorber with that gap, the film's efficiency would be 5.9%.", "Without the coupling, by the same functional and shift, absorption would reach 1 per μm at 1.30 eV, which is 0.69 eV above its band gap of 0.61 eV; the spread between polarisations would be 1.48 eV; at 589 nm the absorption would be 4.6 per μm and the index 3.03; the film's efficiency would be 11.2%.", "Local fields would lower the index and the absorption most for light polarised perpendicular to its layers. The shift exceeds the unshifted direct gap with the coupling, so the strength of the absorption near the edge is uncertain. With the coupling the unshifted direct gap is under 0.15 eV. In this sum one k-point at so narrow a gap stands for its whole cell of the mesh, or is missed, so the absorption near the edge and the permittivity can be out several times over.", "The remaining notes are on the crystal's structure and ground state.", "In r²SCAN+rVV10, a gap as narrow as this crystal's is often half the real one, or less."], "on_the_method": {"known_error": "Our tests don't cover a spectrum that fails its checks."}}, "run_times": {"this_property": ["r²SCAN single point, 2 runs (8 atoms): 11 s (49 k-points) and 25 s (128 k-points) on 4 vCPUs (Intel Xeon).", "r²SCAN single point with band energies, 2 runs (8 atoms, 100 k-points): 18 s (bands at 13 k-points) and 36 s (bands at 59 k-points) on 4 vCPUs (Intel Xeon).", "HSE06 single point with band energies, 4 runs (8 atoms, 100 k-points): from 26 s (bands at 6 k-points) to 64 s (bands at 3 k-points) on 16 vCPUs, summing to 3.0 min.", "r²SCAN+SOC single point with band energies (8 atoms, 100 k-points, with a search for the band edges over many further k-points): 8 s on 16 vCPUs (AMD EPYC).", "r²SCAN+SOC ground state and band symmetries (8 atoms, 6×6×6 k-mesh): 81 s on 16 vCPUs (Intel Xeon).", "r²SCAN+SOC single point with independent-particle optics (8 atoms, 128 k-points, 3,456-point k-mesh for the optics, 222 bands): 8.2 min on 16 vCPUs (Intel Xeon).", "r²SCAN single point with independent-particle optics (8 atoms, 128 k-points, 3,456-point k-mesh for the optics, 111 bands): 23 s on 16 vCPUs (AMD EPYC).", "r²SCAN single point with independent-particle optics (8 atoms, 128 k-points, 111 bands, k·p interpolation between the k-points): 93 s on 4 vCPUs (Intel Xeon).", "Together these used 3.7 vCPU-hours."]}}